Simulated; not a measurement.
{"formula": "La2PdAu", "space_group": "P2_1/m", "property": "electric field gradients and quadrupole couplings", "method": {"name": "r²SCAN", "program": "our DFT code", "known_error": "These runs use's own PAW data, which differ from the ground state's."}, "notes": ["The gradients are for atoms at rest. Vzz is the tensor's principal value of largest size. A coupling is the size of eQVzz/h, for the isotope's tabulated quadrupole moment Q (Stone, IAEA, INDC(NDS)-0833, 2021). A site's number counts its element's sites in the structure's order.", "Spin–orbit coupling is left out, which can move the gradients at and beside Au. In our tests it moved some heavy elements' by next to nothing, and Bi's in Bi₂Se₃ by over half."], "caution": "Some of these results are doubtful; see the notes after them.", "values": {"sites": {"La1": {"Vzz_1e21_V_per_m2": -3.07, "asymmetry": 0.37, "isotope": "139La", "quadrupole_coupling_size_MHz": 15.3, "highest_NQR_line_MHz": 3.23}, "La2": {"Vzz_1e21_V_per_m2": -3.05, "asymmetry": 0.61, "isotope": "139La", "quadrupole_coupling_size_MHz": 15.2, "highest_NQR_line_MHz": 3.13}, "Pd": {"Vzz_1e21_V_per_m2": 6.26, "asymmetry": 0.41, "isotope": "105Pd", "quadrupole_coupling_size_MHz": 100.0, "highest_NQR_line_MHz": 29.1}, "Au": {"Vzz_1e21_V_per_m2": 17.7, "asymmetry": 0.06, "Vzz_axis": "along c", "isotope": "197Au", "quadrupole_coupling_size_MHz": 235, "highest_NQR_line_MHz": 117}}}, "structure": {"cell": {"a": 6.075, "b": 4.684, "c": 7.996, "beta": 110.05}, "sites": [["La", "2e", 0.2266, 0.25, 0.4356], ["La", "2e", 0.2342, 0.25, 0.9275], ["Pd", "2e", 0.6738, 0.25, 0.2943], ["Au", "2e", 0.6764, 0.25, 0.7932]], "relaxed_in": "r²SCAN", "starting_structure": "a calculated one from the Alexandria database"}, "ground_state": {"method": "r²SCAN", "program": "our DFT code", "energy_above_hull_meV_per_atom": 8, "magnetic_order": "none"}, "notes_on_the_results": {"notes": ["By Löwdin's projections in our DFT code, Au's d orbitals hold 9.56 electrons, and dxy + dx²−y² − (dxz + dyz)/2 − dz² is −0.01, with z along the axis of Vzz. These counts move charge from anions to cations, so they compare only between sites with like neighbours, and to about 0.03 electron. A positive imbalance makes Vzz more positive, but uneven p orbitals, which aren't counted, often outweigh it.", "The gradient at Pd is what is left of large parts that cancel. In our repeats of gradients over 0.3 × 10²¹ V/m² that passed our other checks, our DFT code's and VASP's sizes differed by over a quarter at 3 of 36 sites of Pd.", "The gradient at Au is less sure than the known error says. Those of linear gold(I) were 11 to 38% too small, and those of square-planar gold(III) up to 1.9 mm/s off, most of all where the measured one is near zero.", "At La1, La2 and Pd, a coarser mesh of k-points may change the gradient by up to a quarter, or by 0.04 × 10²¹ V/m² where it is small."]}, "run_times": {"this_property": ["Our DFT code, r²SCAN single point with electric field gradients (8 atoms, 1,848 k-points): 46 s on 16 vCPUs (Intel Xeon).", "Our DFT code, r²SCAN single point with electric field gradients on a coarser k-mesh as a check (8 atoms, 864 k-points): 80 s on 4 vCPUs (Intel Xeon).", "Our DFT code, r²SCAN single point (8 atoms, 420 k-points): 18 s on 16 vCPUs (AMD EPYC).", "Together these used 22 vCPU-minutes."]}}